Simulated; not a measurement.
{"material": "amorphous SiO₂/largely crystalline HfO₂ with an oxide layer of 75% Zr and 25% Ti", "family": "dipole layers between amorphous silica and largely crystalline hafnia", "design": {"dopant": "Zr", "codopant": "Ti", "share": 25}, "added_cations_1e14_per_cm2": {"Ti": 1.81, "Zr": 5.44}, "method": "Learned potentials made this structure. NEP89 quenched the two films, and PET-MAD relaxed them, and then, with every mass set to 25 u, melted the middle of the stack at 5000 K, held it at 3200 K for 4.5 ps, cooled it to 1400 K in 9 ps and then to 100 K, and relaxed it. r²SCAN at 500 eV (PAW, Γ point, dipole correction) then relaxed it for up to 12 steps, towards 0.12 eV/Å. Atoms tagged 0 stayed where the potentials put them, and those tagged 2 moved as one body. The undoped stacks' and crystalline oxides' values were calculated beforehand in the DFT code, with the same PAW files. A threshold shift is the vacuum step of a blank, which is the same stack with a layer of HfO₂, less this stack's.", "check_against_measurements": "This method missed its check: for six elements, differences between mean shifts were 0.32 V off, where 0.25 was allowed and predicting no change gives 0.44. That supports a large change's direction, and not its size. The other quantities are unchecked. Measured with Ti alone, in other stacks: about +0.25 V for 1 nm of its oxide (Maeng et al., Applied Physics Letters 96, 082905, 2010). No measured shift was compared for Zr.", "limits": "There is no silicon channel, gate metal or fixed charge, and the layer was put at the interface by hand. The potentials have no explicit long-range electrostatics. PET-MAD's energies favour large dipoles more than r²SCAN's do, so it probably exaggerates differences between layers. The slab's free faces can set its gap. The melt's height is fixed by an assumed volume for each oxide, which the added thickness mostly repeats.", "note": "This is one small glass. Its step scatters from glass to glass by 0.6 to 1.2 V, depending on the layer, so only the mean of many is a prediction. A state's shares are as the DFT code divides it among the atoms, and another division would give other shares.", "zero_of_the_shifts": "The blank only adds HfO₂ to HfO₂, which should shift nothing, yet its vacuum step lies 0.26 ± 0.05 V from that of the stack with no layer, for an unknown cause. So the zero of these shifts is unsure by about that much, and those from the blank were mostly more negative than the measured ones. This layer's mean shift is negative from the blank and positive from the stack with no layer, so the calculation doesn't show which way it moves a threshold.", "threshold_shift_of_all_cells_V": {"mean": -0.047, "standard_error": 0.061, "cells": 127, "mean_from_the_stack_with_no_layer": 0.218}, "r2SCAN": {"vacuum_step_hafnia_less_silica_eV": -1.985, "slab_gap_eV": 3.777, "highest_filled_state_shares": {"Si": 0.01, "O": 0.94, "Hf": 0.0, "Zr": 0.03, "Ti": 0.02}, "lowest_empty_state_shares": {"Si": 0.01, "O": 0.2, "Hf": 0.03, "Zr": 0.03, "Ti": 0.73}, "threshold_shift_V": 1.363, "largest_force_left_eV_per_angstrom": 0.25, "dopants": {"Ti": {"effective_coordination_number": 4.58, "oxygen_bond_angstrom": 1.88, "share_of_its_oxygens_on_Si": 0.33, "share_of_its_oxygens_on_Hf": 0.44}, "Zr": {"effective_coordination_number": 5.0, "oxygen_bond_angstrom": 2.06, "share_of_its_oxygens_on_Si": 0.46, "share_of_its_oxygens_on_Hf": 0.29}}, "Si_O_Si_bridges": 39, "oxygens_on_one_Si": 18, "O_O_bonds": 0}, "structure_from_the_learned_potentials": {"cell_angstrom": [10.5, 10.5, 30.0], "elements": "Si O O Si Si O O O O Si O O O Si O Si O Si O O O O Si O Si Si Si Si O O Si O O O Si Si Si Si O O O O Si O O O Si O O O O O O O O Si O O O O O O O O O Si O Si O Si O Si O O O Hf O O Hf O Hf Hf Hf O O Hf Hf O Hf O O O Hf O Hf O O O O O Hf Hf O O Hf O Hf O O O O O O Hf Hf O O Hf O O O O O Hf O Hf O O O Hf O Hf O O O Hf Hf O O Hf O O O O Zr O Zr O O O Zr Ti Zr O Ti O Zr O O O O O O O O Zr O O", "tags": "011110101110101011011100011100110011010010000101001111111101111000100001212211212121211222211211112122212211112111122122121122222212211212112121111111111111111111111111", "positions_angstrom": [[6.169, 8.598, 8.836], [1.976, 7.156, 11.916], [9.779, 3.196, 9.94], [9.99, 9.788, 10.781], [6.639, 3.862, 11.852], [3.147, 6.063, 7.077], [3.04, 5.09, 10.921], [7.966, 6.501, 6.333], [5.419, 8.207, 10.207], [5.855, 0.971, 11.953], [6.206, 7.26, 12.483], [3.481, 0.656, 8.496], [6.864, 2.232, 11.988], [1.668, 5.991, 7.767], [6.035, 4.533, 13.212], [1.436, 3.488, 6.468], [3.828, 6.771, 14.029], [2.888, 7.766, 13.123], [7.749, 8.847, 9.027], [0.817, 3.101, 16.163], [5.097, 1.014, 10.533], [3.102, 4.287, 16.922], [9.06, 3.06, 6.813], [9.16, 4.525, 7.458], [2.323, 1.757, 8.684], [9.73, 4.031, 11.329], [1.852, 4.344, 15.86], [1.739, 6.024, 10.787], [2.502, 4.258, 5.455], [5.231, 5.897, 5.677], [9.108, 8.128, 9.466], [8.141, 4.469, 11.523], [0.892, 1.212, 9.206], [1.892, 6.64, 9.247], [5.504, 8.518, 11.784], [0.418, 2.133, 17.395], [6.396, 6.218, 6.821], [4.286, 3.143, 16.953], [6.425, 4.864, 7.758], [9.197, 1.808, 7.847], [6.362, 9.904, 12.134], [5.918, 7.503, 7.676], [6.14, 3.351, 7.181], [2.119, 2.193, 7.132], [5.834, 2.175, 8.251], [3.109, 2.954, 9.481], [3.899, 4.96, 6.104], [3.697, 6.754, 18.449], [10.445, 3.09, 5.873], [4.702, 3.563, 6.432], [4.265, 2.631, 18.47], [4.016, 8.772, 12.426], [0.303, 5.269, 11.094], [10.203, 3.028, 12.522], [5.453, 4.024, 10.692], [3.834, 3.714, 10.729], [2.446, 4.096, 14.403], [9.154, 0.657, 10.346], [7.493, 2.953, 6.298], [7.318, 6.23, 18.321], [9.105, 8.41, 11.109], [10.417, 9.131, 9.305], [7.388, 5.748, 15.46], [9.209, 6.753, 8.665], [0.376, 6.528, 6.846], [5.028, 0.92, 8.915], [0.374, 10.262, 12.014], [9.854, 1.72, 9.329], [5.696, 10.062, 8.415], [9.309, 6.097, 7.216], [1.32, 4.409, 7.828], [10.3, 6.113, 17.004], [7.345, 10.137, 22.728], [7.5, 8.643, 18.871], [2.091, 2.401, 24.493], [5.595, 3.772, 23.018], [8.448, 9.699, 16.738], [1.972, 8.854, 20.813], [3.847, 6.356, 24.121], [0.164, 8.721, 18.849], [2.095, 3.771, 23.02], [5.854, 9.995, 19.294], [9.094, 9.023, 23.02], [6.584, 8.369, 14.896], [5.598, 5.211, 24.544], [7.136, 2.412, 20.366], [0.295, 7.371, 20.382], [7.344, 7.611, 22.536], [0.347, 6.358, 24.121], [0.342, 7.61, 22.536], [9.095, 7.652, 24.494], [5.503, 6.343, 20.216], [3.995, 8.348, 17.106], [5.597, 10.461, 24.543], [3.866, 2.464, 20.411], [5.578, 3.613, 20.88], [2.048, 8.943, 17.147], [7.598, 0.682, 19.418], [2.092, 7.651, 24.496], [1.555, 0.97, 17.497], [2.094, 9.022, 23.022], [7.347, 6.357, 24.12], [3.84, 7.61, 22.537], [7.532, 3.596, 18.745], [0.345, 1.108, 24.118], [0.345, 10.135, 22.73], [0.656, 2.206, 20.523], [5.698, 9.37, 17.322], [2.161, 3.533, 20.919], [10.493, 0.533, 19.741], [0.341, 2.359, 22.534], [0.334, 3.157, 18.734], [9.456, 1.416, 17.409], [9.237, 4.584, 19.181], [7.395, 7.326, 20.428], [9.095, 10.461, 24.544], [3.838, 2.359, 22.535], [5.39, 5.652, 18.265], [0.347, 4.887, 22.731], [2.096, 10.46, 24.544], [2.031, 6.36, 20.604], [5.592, 2.402, 24.489], [5.661, 4.066, 16.877], [3.615, 7.44, 20.403], [2.098, 5.209, 24.545], [3.845, 1.108, 24.119], [9.092, 2.402, 24.49], [3.845, 4.886, 22.73], [5.593, 7.652, 24.492], [9.095, 3.773, 23.018], [9.146, 3.222, 20.801], [7.346, 1.109, 24.117], [3.844, 10.135, 22.73], [5.404, 1.102, 20.423], [2.394, 1.084, 20.209], [5.594, 9.023, 23.019], [1.779, 9.996, 19.011], [7.34, 2.362, 22.533], [3.857, 9.668, 15.458], [9.08, 10.035, 18.634], [9.096, 5.211, 24.544], [9.045, 8.66, 20.908], [7.346, 4.888, 22.728], [1.921, 1.068, 13.956], [3.353, 2.381, 13.869], [4.142, 2.108, 15.762], [5.671, 10.19, 14.836], [3.539, 2.798, 11.999], [6.651, 0.888, 15.945], [4.997, 1.048, 13.357], [5.809, 6.325, 14.147], [7.62, 4.216, 16.432], [7.452, 7.826, 16.699], [3.822, 9.279, 19.042], [8.464, 0.921, 15.704], [9.421, 7.324, 16.499], [1.72, 9.988, 15.399], [8.443, 0.742, 13.882], [5.737, 8.786, 20.866], [10.425, 0.36, 15.231], [5.363, 6.84, 16.604], [1.083, 5.754, 16.092], [9.021, 6.052, 20.568], [9.33, 4.756, 17.098], [8.186, 2.893, 15.514], [10.323, 1.176, 13.297], [0.138, 6.105, 18.612], [1.835, 8.548, 14.081]]}, "structure_after_r2SCAN": {"cell_angstrom": [10.5, 10.5, 30.0], "elements": "Si O O Si Si O O O O Si O O O Si O Si O Si O O O O Si O Si Si Si Si O O Si O O O Si Si Si Si O O O O Si O O O Si O O O O O O O O Si O O O O O O O O O Si O Si O Si O Si O O O Hf O O Hf O Hf Hf Hf O O Hf Hf O Hf O O O Hf O Hf O O O O O Hf Hf O O Hf O Hf O O O O O O Hf Hf O O Hf O O O O O Hf O Hf O O O Hf O Hf O O O Hf Hf O O Hf O O O O Zr O Zr O O O Zr Ti Zr O Ti O Zr O O O O O O O O Zr O O", "tags": "011110101110101011011100011100110011010010000101001111111101111000100001212211212121211222211211112122212211112111122122121122222212211212112121111111111111111111111111", "positions_angstrom": [[6.169, 8.598, 8.836], [2.054, 7.126, 11.941], [9.783, 3.195, 9.939], [10.024, 9.777, 10.757], [6.696, 3.851, 11.839], [3.147, 6.063, 7.077], [3.114, 5.104, 10.881], [7.966, 6.501, 6.333], [5.441, 8.206, 10.216], [5.915, 0.974, 11.929], [6.262, 7.229, 12.471], [3.481, 0.656, 8.496], [6.94, 2.22, 11.942], [1.668, 5.991, 7.767], [6.088, 4.486, 13.22], [1.436, 3.488, 6.468], [3.915, 6.767, 14.068], [2.967, 7.742, 13.142], [7.749, 8.847, 9.027], [0.936, 3.125, 16.113], [5.122, 0.987, 10.536], [3.196, 4.542, 16.621], [9.06, 3.06, 6.813], [9.16, 4.525, 7.458], [2.323, 1.757, 8.684], [9.776, 4.025, 11.33], [1.876, 4.399, 15.669], [1.791, 6.016, 10.787], [2.502, 4.258, 5.455], [5.231, 5.897, 5.677], [9.113, 8.133, 9.452], [8.192, 4.477, 11.54], [0.892, 1.212, 9.206], [1.892, 6.64, 9.247], [5.56, 8.493, 11.789], [0.52, 2.144, 17.329], [6.396, 6.218, 6.821], [4.355, 3.42, 16.849], [6.425, 4.864, 7.758], [9.197, 1.808, 7.847], [6.398, 9.893, 12.176], [5.918, 7.503, 7.676], [6.14, 3.351, 7.181], [2.119, 2.193, 7.132], [5.834, 2.175, 8.251], [3.13, 2.943, 9.489], [3.899, 4.96, 6.104], [3.896, 6.743, 18.432], [10.445, 3.09, 5.873], [4.702, 3.563, 6.432], [4.393, 3.526, 18.502], [4.087, 8.757, 12.448], [0.364, 5.25, 11.103], [10.247, 3.005, 12.51], [5.511, 4.015, 10.679], [3.886, 3.716, 10.714], [2.41, 4.074, 14.207], [9.174, 0.648, 10.354], [7.493, 2.953, 6.298], [7.504, 6.136, 18.365], [9.134, 8.408, 11.094], [10.419, 9.132, 9.27], [7.585, 5.761, 15.35], [9.209, 6.753, 8.665], [0.376, 6.528, 6.846], [5.028, 0.92, 8.915], [0.452, 10.24, 11.966], [9.854, 1.72, 9.329], [5.696, 10.062, 8.415], [9.309, 6.097, 7.216], [1.32, 4.409, 7.828], [10.379, 6.112, 16.925], [7.492, 10.137, 22.673], [7.66, 8.598, 18.821], [2.239, 2.402, 24.439], [5.743, 3.773, 22.963], [8.538, 9.711, 16.74], [2.139, 8.906, 20.771], [3.994, 6.357, 24.066], [0.343, 8.722, 18.789], [2.242, 3.772, 22.966], [6.01, 9.973, 19.197], [9.242, 9.023, 22.966], [6.699, 8.317, 14.861], [5.745, 5.212, 24.49], [7.281, 2.391, 20.283], [0.442, 7.368, 20.317], [7.491, 7.611, 22.482], [0.494, 6.358, 24.066], [0.49, 7.61, 22.482], [9.242, 7.653, 24.439], [5.653, 6.349, 20.221], [4.156, 8.296, 17.034], [5.744, 10.462, 24.489], [3.989, 2.638, 20.322], [5.753, 3.593, 20.882], [2.224, 8.944, 17.108], [7.786, 0.586, 19.545], [2.24, 7.652, 24.441], [1.649, 0.966, 17.417], [2.242, 9.022, 22.967], [7.494, 6.358, 24.065], [3.987, 7.61, 22.483], [7.606, 3.535, 18.679], [0.493, 1.109, 24.064], [0.492, 10.136, 22.676], [0.778, 2.241, 20.444], [5.86, 9.288, 17.286], [2.262, 3.583, 20.88], [10.679, 0.526, 19.724], [0.489, 2.36, 22.48], [0.421, 3.166, 18.664], [9.565, 1.409, 17.379], [9.281, 4.622, 19.096], [7.549, 7.307, 20.384], [9.242, 10.461, 24.489], [3.986, 2.36, 22.48], [5.53, 5.556, 18.309], [0.494, 4.887, 22.676], [2.243, 10.461, 24.49], [2.184, 6.412, 20.533], [5.74, 2.403, 24.435], [5.82, 4.128, 16.62], [3.782, 7.485, 20.346], [2.245, 5.21, 24.491], [3.993, 1.109, 24.064], [9.24, 2.403, 24.435], [3.993, 4.886, 22.676], [5.74, 7.653, 24.438], [9.243, 3.774, 22.964], [9.279, 3.26, 20.732], [7.493, 1.11, 24.062], [3.992, 10.136, 22.676], [5.451, 1.271, 19.879], [2.585, 1.226, 19.99], [5.742, 9.024, 22.965], [1.961, 10.018, 18.953], [7.488, 2.362, 22.479], [4.03, 9.687, 15.423], [9.245, 10.008, 18.629], [9.244, 5.212, 24.489], [9.2, 8.672, 20.846], [7.494, 4.889, 22.674], [2.031, 1.068, 13.915], [3.448, 2.39, 13.863], [4.109, 2.191, 15.884], [5.824, 10.14, 14.7], [3.609, 2.803, 11.994], [6.746, 0.842, 15.855], [5.09, 1.088, 13.349], [5.911, 6.299, 14.155], [7.752, 4.194, 16.247], [7.557, 7.8, 16.681], [3.974, 9.263, 18.979], [8.582, 0.876, 15.66], [9.513, 7.36, 16.502], [1.866, 10.021, 15.39], [8.549, 0.638, 13.837], [5.871, 8.834, 20.817], [10.544, 0.359, 15.208], [5.54, 6.771, 16.59], [1.07, 5.784, 15.896], [9.185, 6.064, 20.537], [9.414, 4.749, 17.016], [8.386, 2.852, 15.387], [10.422, 1.15, 13.258], [0.244, 6.086, 18.527], [1.942, 8.56, 14.098]]}, "run_times": ["melt and quench of 2 cells with the learned potential PET-MAD, 64 runs (168 atoms): 2,771 to 4,837 s each on 4 vCPUs (AMD EPYC, Intel Xeon).", "r²SCAN relaxation, 128 runs (168 atoms): 106 to 725 s each on 16 vCPUs (AMD EPYC, Intel Xeon).", "HSE06 single point, 4 runs (168 atoms): 511 to 561 s each on 16 vCPUs (AMD EPYC)."]}